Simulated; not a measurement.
{"formula": "HfTiAs2", "space_group": "R3m", "property": "electric field gradients and quadrupole couplings", "method": {"name": "r²SCAN", "program": "dft", "known_error": "In our tests on 74 crystals, 83 quadrupole couplings of various elements lay typically 10% from the measured ones, and within 25% four times in five, though small ones can be far off."}, "notes": ["The gradients are for atoms at rest. Vzz is the tensor's principal value of largest size. A coupling is the size of eQVzz/h, for the isotope's tabulated quadrupole moment Q (Stone, IAEA, INDC(NDS)-0833, 2021). A site's number counts its element's sites in the structure's order.", "Spin–orbit coupling is left out, which can move the gradients at and beside Hf. In our tests it moved some heavy elements' by next to nothing, and Bi's in Bi₂Se₃ by over half."], "caution": "Some of these results are doubtful; see the notes after them.", "structure": {"cell": {"a": 3.686, "c": 19.017}, "sites": [["Hf", "3a", 0, 0, 0], ["Ti", "3a", 0, 0, 0.176], ["As", "3a", 0, 0, 0.4232], ["As", "3a", 0, 0, 0.5843]], "relaxed_in": "r²SCAN", "starting_structure": "a calculated one from the Alexandria database"}, "values": {"sites": {"Hf": {"Vzz_1e21_V_per_m2": -4.15, "asymmetry": 0.0, "isotope": "177Hf", "quadrupole_coupling_size_MHz": 338, "highest_NQR_line_MHz": 72.4}, "Ti": {"Vzz_1e21_V_per_m2": -1.5, "asymmetry": 0.0, "isotope": "49Ti", "quadrupole_coupling_size_MHz": 8.95, "highest_NQR_line_MHz": 1.92}, "As1": {"Vzz_1e21_V_per_m2": 1.82, "asymmetry": 0.0, "Vzz_axis": "along c", "isotope": "75As", "quadrupole_coupling_size_MHz": 13.7, "highest_NQR_line_MHz": 6.85}, "As2": {"Vzz_1e21_V_per_m2": 5.18, "asymmetry": 0.0, "Vzz_axis": "along c", "isotope": "75As", "quadrupole_coupling_size_MHz": 39.0, "highest_NQR_line_MHz": 19.5}}}, "ground_state": {"method": "r²SCAN", "program": "dft", "energy_above_hull_meV_per_atom": 66, "magnetic_order": "none"}, "notes_on_the_results": {"notes": ["By Löwdin's projections, As1's p orbital along the axis of Vzz holds 1.28 electrons, and the two across it 1.30 each on average; As2's p orbital along the axis of Vzz holds 1.24 electrons, and the two across it 1.32 each on average. These counts move charge from anions to cations, so they compare only between sites with like neighbours, and to about 0.03 electron. In our tests an imbalance of under 0.2 electron followed the gradient poorly.", "At Hf and Ti, a coarser mesh of k-points may change the gradient by up to a quarter, or by 0.04 × 10²¹ V/m² where it is small.", "The remaining notes are on the crystal's structure and ground state.", "The crystal lies 66 meV per atom above another structure of this formula, one from OQMD in space group P6_3mc."]}, "run_times": {"this_property": ["r²SCAN single point with electric field gradients (4 atoms, 13,500 k-points): 44 s on 16 vCPUs (Intel Xeon).", "r²SCAN single point with electric field gradients (4 atoms, 5,324 k-points): 58 s on 4 vCPUs (Intel Xeon).", "r²SCAN single point (4 atoms, 2,916 k-points): 44 s on 4 vCPUs (Intel Xeon).", "Together these used 19 vCPU-minutes."]}}